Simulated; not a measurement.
{"formula": "Sr2CaP2", "space_group": "Cmc2_1", "property": "lattice thermal conductivity", "of": {"temperature_K": 600}, "method": {"name": "the phonons' Boltzmann equation with three-phonon, four-phonon and isotope scattering, and wave-like tunnelling between branches, on forces from r²SCAN+rVV10", "program": "The DFT code, phono3py 4.13 and FourPhonon 1.3, with our own scripts for the force constants", "known_error": "In our test of r²SCAN near 300 K on 7 crystals with such strongly damped phonons, it was typically a factor of 1.4 from the measured value, and mostly too low."}, "notes": ["Sr and Ca are ordered here on sites with like surroundings, over which a real sample may mix them at random. The conductivity is the ordered model's. Scattering by disorder is left out, so the disordered alloy's may be several times lower, above all where it mixes unlike masses.", "The conductivity is a mean over directions, for the perfect lattice as it is at 0 K, whether or not that survives to this temperature.", "The force constants were fitted to the forces in 142 randomly displaced supercells, with Born charges found by perturbation theory with r²SCAN.", "The strongest bonds set the cubic forces' share, which says little of a loosely held atom.", "The carriers' medians are weighted by the heat that each mode carries, and that of the free path needn't be the product of the other two. These medians follow whichever modes still carry the heat, so more scattering can raise them.", "Branches are counted from the lowest at each wavevector.", "The phonons' mesh has 810 wavevectors, and a listed mode's share of the heat is that of all its equivalent wavevectors together. The modes nearest Γ also stand for the longer waves that the mesh misses, so their shares, and those of the lowest frequencies, depend on the mesh.", "Tunnelling between branches is in the conductivity, and is left out of the shares of the heat and of the medians.", "An element's sites are numbered in the order in which the structure lists them.", "Wavevectors q are in the reciprocal axes of the conventional cell. After ≡ comes the shortest equivalent one.", "The remaining notes are on the crystal's structure and ground state.", "The gap in r²SCAN+rVV10 is typically 20 to 30% too narrow, by our tests."], "caution": "Some of these results are doubtful; see the notes after them.", "values": {"conductivity_W_per_m_K": 1.1, "conductivity_by_axis_W_per_m_K": {"a": 1.2, "b": 0.97, "c": 0.98}, "isotopically_pure_conductivity_W_per_m_K": 1.1, "conductivity_in_100_nm_grains_W_per_m_K": 0.87, "conductivity_by_axis_within_one_100_nm_grain_W_per_m_K": {"a": 1.1, "b": 0.76, "c": 0.8}, "frequency_below_which_heat_is_carried_in_100_nm_grains_cm-1": {"50%": 45, "90%": 168}, "percent_of_heat_by_the_lowest_three_branches_in_100_nm_grains": 71, "lattice_thermal_diffusivity_mm2_per_s": 0.78, "isochoric_heat_capacity_MJ_per_m3_K": 1.37, "heat_carriers": {"median_free_path_nm": 19, "median_speed_km_per_s": 2.5, "median_lifetime_ps": 6.2, "percent_of_heat_capacity_that_carries_half_the_heat": 0.54}, "frequency_below_which_heat_is_carried_cm-1": {"50%": 38, "90%": 143}, "percent_of_heat_by_frequency_cm-1": {"0 to 25": 25, "25 to 50": 42, "50 to 75": 12, "75 to 100": 7, "100 to 125": 3, "125 to 150": 1, "150 to 175": 2, "175 to 200": 1, "200 to 225": 1, "over 225": 4}, "percent_of_heat_by_branch": {"1": 28, "2": 23, "3": 27, "4": 2, "5": 2, "6": 1, "7 to 30": 17}, "modes_that_carry_the_most_heat": [{"branch": 3, "at": "q = (1/15, 0, 0)", "equivalent_wavevectors": 2, "frequency_cm-1": 26, "speed_km_per_s": 5.1, "lifetime_ps": 19, "percent_of_heat": 3.2}, {"branch": 3, "at": "q = (0, 1/3, 0)", "equivalent_wavevectors": 2, "frequency_cm-1": 30, "speed_km_per_s": 4.5, "lifetime_ps": 16, "percent_of_heat": 3.1}, {"branch": 3, "at": "q = (0, 1/3, 1/9)", "equivalent_wavevectors": 4, "frequency_cm-1": 38, "speed_km_per_s": 4.4, "lifetime_ps": 11, "percent_of_heat": 2.9}, {"branch": 3, "at": "q = (0, 0, 1/9)", "equivalent_wavevectors": 2, "frequency_cm-1": 19, "speed_km_per_s": 3.9, "lifetime_ps": 29, "percent_of_heat": 2.7}, {"branch": 1, "at": "q = (1/15, 0, 1/9)", "equivalent_wavevectors": 4, "frequency_cm-1": 17, "speed_km_per_s": 2.3, "lifetime_ps": 43, "percent_of_heat": 2.7}, {"branch": 1, "at": "q = (0, 0, 1/9)", "equivalent_wavevectors": 2, "frequency_cm-1": 14, "speed_km_per_s": 2.8, "lifetime_ps": 54, "percent_of_heat": 2.6}, {"branch": 2, "at": "q = (1/15, 1/3, 1/9)", "equivalent_wavevectors": 8, "frequency_cm-1": 27, "speed_km_per_s": 2.7, "lifetime_ps": 14, "percent_of_heat": 2.5}, {"branch": 3, "at": "q = (1/15, 0, 1/9)", "equivalent_wavevectors": 4, "frequency_cm-1": 34, "speed_km_per_s": 4.9, "lifetime_ps": 8.1, "percent_of_heat": 2.3}], "heat_capacity_weighted_anharmonic_linewidth_percent_of_frequency": 5.1, "cubic_forces_at_classical_thermal_displacements_percent_of_harmonic": 24, "four_phonon_percent_of_heat_carrying_phonons_scattering": 9, "tunnelling_percent_of_conductivity": 20}, "structure": {"cell": {"a": 4.49, "b": 17.116, "c": 7.728}, "sites": [["Sr", "4a", 0, 0.0436, 0], ["Sr", "4a", 0, 0.2034, 0.3419], ["Ca", "4a", 0, 0.4033, 0.1477], ["P", "4a", 0, 0.1792, 0.7453], ["P", "4a", 0, 0.4407, 0.7902]], "relaxed_in": "r²SCAN+rVV10", "starting_structure": "a calculated one, made by putting other elements into a structure from the Materials Project or the Crystallography Open Database and relaxing it with the learned potential PET-OMat"}, "ground_state": {"method": "r²SCAN+rVV10", "program": "dft", "energy_above_hull_meV_per_atom": 23, "magnetic_order": "none"}, "notes_on_the_results": {"notes": ["The conductivity would be 9% higher without four-phonon scattering, and 1% lower in the relaxation-time approximation.", "Our own correction for the longest sound waves, which phono3py's mesh samples poorly, gives 12% of the conductivity.", "The grains' walls are taken to scatter every phonon. The conductivity in grains includes 0.21 W/(m K) of tunnelling, which was calculated again with the walls' scattering added to the modes' widths. The values by axis within one grain include tunnelling.", "Tunnelling isn't calculated again for the mean values without four-phonon scattering and with one isotope of each element, but is held at 0.21 W/(m K).", "By the fitted force constants, the lowest optical mode at Γ is 76 cm⁻¹, with 78% of its kinetic energy on Sr (51% on Sr2 and 27% on Sr1) and 13% on Ca; and the lowest mode of the waves that double the cell, at q = (1, 0, 1/2) ≡ (0, 1, 1/2), is 42 cm⁻¹, with 72% of its kinetic energy on Sr (46% on Sr2 and 25% on Sr1), 17% on P (11% on P1) and 12% on Ca. A mode can be low because its atoms are heavy, so these shares needn't show which atom is held most loosely.", "At 600 K its phonons are strongly damped. Heat then also shifts their frequencies, which is left out, and can change the value by a third or more.", "A separate calculation of its harmonic spectrum, by frozen waves, found no imaginary mode at its own wavevectors."]}, "run_times": {"this_property": ["Drawing of randomly displaced supercells: 2 s on 4 vCPUs (AMD EPYC).", "r²SCAN+rVV10 single point, 146 runs: from 5 s (40 atoms, 4 k-points) to 20 s (50 atoms, 8 k-points) on 16 vCPUs (AMD EPYC), summing to 27 min.", "r²SCAN DFPT permittivity and Born charges with their ground state (10 atoms, 48 k-points, 384-point k-mesh for the density and further k-points of its own for the field's response): 58 s on 16 vCPUs (AMD EPYC).", "phono3py and FourPhonon, phonon Boltzmann transport with three-phonon scattering and randomly sampled four-phonon processes, after a fit of force constants to given forces (10 atoms, 810 three-phonon q-points): 3.4 min on 16 vCPUs (AMD EPYC).", "Together these used 8.4 vCPU-hours."]}}